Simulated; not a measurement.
{"formula": "AgMg2AlS4", "space_group": "I-42m", "property": "lattice thermal conductivity", "of": {"temperature_K": 300}, "method": {"name": "the phonons' Boltzmann equation with three-phonon, four-phonon and isotope scattering, and wave-like tunnelling between branches, on forces from r²SCAN", "program": "The DFT code, phono3py 4.13 and FourPhonon 1.3, with our own scripts for the force constants", "known_error": "In our test of r²SCAN near 300 K on 44 crystals that are bonded in three dimensions, it lay typically 13% above single crystals' measured values and 50% above polycrystals', and one in ten was off by a factor of 2."}, "notes": ["The crystal is taken as perfectly ordered, and any mixing of its elements on one kind of site, as in a solid solution, would usually lower the conductivity, and greatly if their masses differ widely.", "The conductivity is a mean over directions, for the perfect lattice as it is at 0 K, whether or not that survives to this temperature.", "The force constants were fitted to the forces in 140 randomly displaced supercells, with Born charges found by perturbation theory with r²SCAN.", "The strongest bonds set the cubic forces' share, which says little of a loosely held atom.", "The carriers' medians are weighted by the heat that each mode carries, and that of the free path needn't be the product of the other two. These medians follow whichever modes still carry the heat, so more scattering can raise them.", "Branches are counted from the lowest at each wavevector.", "The phonons' mesh has 1,210 wavevectors, and a listed mode's share of the heat is that of all its equivalent wavevectors together. The modes nearest Γ also stand for the longer waves that the mesh misses, so their shares, and those of the lowest frequencies, depend on the mesh. The four-phonon rates are sampled at random, so the lifetime and share of a mode that is scattered mostly that way can be far off.", "Tunnelling between branches is in the conductivity, and is left out of the shares of the heat and of the medians.", "The grains' walls are taken to scatter every phonon. The values by axis within one grain have the bulk crystal's tunnelling.", "Wavevectors q are in the reciprocal axes of the conventional cell.", "The remaining notes are on the crystal's structure and ground state.", "r²SCAN puts Cu's and Ag's filled d levels too high, so such a compound's gap is typically 0.6 to 1.1 eV too narrow, and can close."], "structure": {"cell": {"a": 5.718, "c": 10.754}, "sites": [["Ag", "2a", 0, 0, 0], ["Mg", "4d", 0, 0.5, 0.25], ["Al", "2b", 0, 0, 0.5], ["S", "8i", 0.2264, 0.2264, 0.3772]], "relaxed_in": "r²SCAN", "starting_structure": "a calculated one, made by putting other elements into a structure from the Materials Project or the Crystallography Open Database and relaxing it with the learned potential PET-OMat"}, "values": {"conductivity_W_per_m_K": 3.6, "conductivity_by_axis_W_per_m_K": {"a": 3.5, "b": 3.5, "c": 3.8}, "isotopically_pure_conductivity_W_per_m_K": 3.6, "conductivity_in_100_nm_grains_W_per_m_K": 2.3, "conductivity_by_axis_within_one_100_nm_grain_W_per_m_K": {"a": 2.2, "b": 2.2, "c": 2.4}, "frequency_below_which_heat_is_carried_in_100_nm_grains_cm-1": {"50%": 94, "90%": 229}, "percent_of_heat_by_the_lowest_three_branches_in_100_nm_grains": 35, "lattice_thermal_diffusivity_mm2_per_s": 2.2, "isochoric_heat_capacity_MJ_per_m3_K": 1.65, "heat_carriers": {"median_free_path_nm": 29, "median_speed_km_per_s": 2.3, "median_lifetime_ps": 15, "percent_of_heat_capacity_that_carries_half_the_heat": 0.81}, "frequency_below_which_heat_is_carried_cm-1": {"50%": 38, "90%": 169}, "percent_of_heat_by_frequency_cm-1": {"0 to 50": 56, "50 to 100": 14, "100 to 150": 15, "150 to 200": 7, "200 to 250": 2, "250 to 300": 3, "over 300": 3}, "percent_of_heat_by_branch": {"1": 28, "2": 23, "3": 6, "4": 7, "5": 6, "6": 8, "7 to 24": 23}, "modes_that_carry_the_most_heat": [{"branch": 1, "at": "q = (1/11, 0, 0)", "equivalent_wavevectors": 4, "frequency_cm-1": 15, "speed_km_per_s": 2.8, "lifetime_ps": 210, "percent_of_heat": 6.3}, {"branch": 2, "at": "q = (1/11, 0, 0)", "equivalent_wavevectors": 4, "frequency_cm-1": 16, "speed_km_per_s": 2.9, "lifetime_ps": 160, "percent_of_heat": 5.4}, {"branch": 1, "at": "q = (1/11, 0, 1/5)", "equivalent_wavevectors": 8, "frequency_cm-1": 16, "speed_km_per_s": 2.0, "lifetime_ps": 130, "percent_of_heat": 3.8}, {"branch": 2, "at": "q = (1/11, 0, 1/5)", "equivalent_wavevectors": 8, "frequency_cm-1": 27, "speed_km_per_s": 2.8, "lifetime_ps": 50, "percent_of_heat": 3.0}, {"branch": 1, "at": "q = (0, 0, 1/5)", "equivalent_wavevectors": 2, "frequency_cm-1": 19, "speed_km_per_s": 2.9, "lifetime_ps": 140, "percent_of_heat": 2.8}, {"branch": 2, "at": "q = (0, 0, 1/5)", "equivalent_wavevectors": 2, "frequency_cm-1": 19, "speed_km_per_s": 2.9, "lifetime_ps": 140, "percent_of_heat": 2.8}, {"branch": 3, "at": "q = (1/11, 0, 0)", "equivalent_wavevectors": 4, "frequency_cm-1": 27, "speed_km_per_s": 4.8, "lifetime_ps": 28, "percent_of_heat": 2.6}, {"branch": 2, "at": "q = (1/11, 1/11, 1/5)", "equivalent_wavevectors": 8, "frequency_cm-1": 24, "speed_km_per_s": 2.3, "lifetime_ps": 69, "percent_of_heat": 2.5}], "heat_capacity_weighted_anharmonic_linewidth_percent_of_frequency": 2.2, "cubic_forces_at_classical_thermal_displacements_percent_of_harmonic": 21, "four_phonon_percent_of_heat_carrying_phonons_scattering": 25, "tunnelling_percent_of_conductivity": 5}, "ground_state": {"method": "r²SCAN", "program": "dft", "energy_above_hull_meV_per_atom": 9, "magnetic_order": "none"}, "notes_on_the_results": {"notes": ["The conductivity would be 36% higher without four-phonon scattering, and unchanged in the relaxation-time approximation.", "Our own correction for the longest sound waves, which phono3py's mesh samples poorly, gives 13% of the conductivity.", "Tunnelling isn't calculated again for the mean values without four-phonon scattering, with one isotope of each element and in grains, but is held at 0.17 W/(m K).", "By the fitted force constants, the lowest optical mode at Γ is 64 cm⁻¹, moving the atoms mostly perpendicular to c, with 50% of its kinetic energy on Ag, 29% on S and 20% on Mg; and the lowest mode of the waves that double the cell, at q = (1/2, 0, 1/2), is 44 cm⁻¹, moving the atoms mostly along c, with 88% of its kinetic energy on Ag.", "A separate calculation of its harmonic spectrum, by frozen waves, found no imaginary mode at its own wavevectors."]}, "run_times": {"this_property": ["Drawing of randomly displaced supercells: 1 s on 4 vCPUs (AMD EPYC).", "r²SCAN single point, 54 runs: from 7 s (40 atoms, 9 k-points) to 18 s (40 atoms, 12 k-points) on 16 vCPUs, summing to 9.5 min.", "r²SCAN single point, 90 runs: from 9 s (24 atoms, 9 k-points) to 38 s (32 atoms, 12 k-points) on 4 vCPUs, summing to 26 min.", "r²SCAN DFPT permittivity and Born charges with their ground state (8 atoms, 75 k-points, further k-points of its own for the field's response): 29 s on 4 vCPUs (Intel Xeon Platinum 8259CL).", "phono3py and FourPhonon, phonon Boltzmann transport with three-phonon scattering and randomly sampled four-phonon processes, after a fit of force constants to given forces (8 atoms, 1,210 three-phonon q-points): 2.0 min on 16 vCPUs (AMD EPYC).", "Together these used 4.8 vCPU-hours."]}}